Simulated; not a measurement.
{"formula": "Ba3CaSn2", "space_group": "Ibam", "property": "Bader charges", "method": {"name": "r²SCAN, with Bader's analysis of the density", "program": "our DFT code", "known_error": "In our tests on over 100 crystals, our DFT code's and VASP's mean charges of an element differed by 0.01 e in the median, and by about 0.3 e at most, in perchlorates, where our DFT code's match a calculation with all the electrons."}, "notes": ["Sites are numbered by element in the order of the structure's list, and are given only where an element's atoms differ by 0.05 e or more.", "A Bader charge is not an oxidation state: in a salt it's usually smaller, and in an alloy it also counts how the atoms share the space.", "Our own script averages the atoms' charges, and gives any maximum of the density on a bond between two like atoms of a non-metal or metalloid to those atoms.", "The values leave out spin–orbit coupling."], "caution": "The crystal's structure or ground state is in some doubt; see the notes after the results.", "values": {"mean_charges_e": {"Ba": 1.13, "Ca": 1.29, "Sn": -2.34}, "charges_of_unlike_sites_e": {"Ba1": 1.03, "Ba2": 1.18}, "mean_basin_volumes_Å3": {"Ba": 35.5, "Ca": 17.6, "Sn": 66.8}}, "structure": {"cell": {"a": 7.947, "b": 17.17, "c": 7.553}, "sites": [["Ba", "4a", 0, 0, 0.25], ["Ba", "8j", 0.2141, 0.3167, 0], ["Ca", "4b", 0.5, 0, 0.25], ["Sn", "8j", 0.2264, 0.6164, 0]], "relaxed_in": "r²SCAN", "starting_structure": "a calculated one from the Alexandria database"}, "ground_state": {"method": "r²SCAN", "program": "our DFT code", "energy_above_hull_meV_per_atom": 58, "magnetic_order": "none"}, "notes_on_the_results": {"notes": ["The remaining notes are on the crystal's structure and ground state.", "In r²SCAN, a gap as narrow as this crystal's is often half the real one, or less."]}, "run_times": {"this_property": ["Our DFT code, r²SCAN single point with Bader charges (12 atoms, 75 k-points): 21 s on 4 vCPUs (AMD EPYC)."]}}